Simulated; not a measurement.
{"formula": "C26H31NO3", "space_group": "P1", "property": "Bader charges", "method": {"name": "r²SCAN+rVV10, with Bader's analysis of the density", "program": "our DFT code", "known_error": "In our tests on over 100 crystals, our DFT code's and VASP's mean charges of an element differed by 0.01 e in the median, and by about 0.3 e at most, in perchlorates, where our DFT code's match a calculation with all the electrons."}, "notes": ["Sites are numbered by element in the order of the structure's list, and are given only where an element's atoms differ by 0.05 e or more.", "A Bader charge is not an oxidation state: in a salt it's usually smaller, and in an alloy it also counts how the atoms share the space.", "Our own script averages the atoms' charges, and gives any maximum of the density on a bond between two like atoms of a non-metal or metalloid to those atoms.", "The remaining notes are on the crystal's structure and ground state.", "In a crystal of molecules, the gap in r²SCAN+rVV10 was typically 35 to 45% narrower than by G₀W₀ in our tests."], "structure": {"cell": {"a": 5.667, "b": 8.793, "c": 11.271, "alpha": 109.18, "beta": 93.99, "gamma": 100.91}, "sites": [["C", "1a", 0, 0, 0], ["C", "1a", -0.0008, 0.0476, 0.4042], ["C", "1a", -0.0009, 0.5068, 0.5205], ["C", "1a", 0.0467, 0.882, 0.8759], ["C", "1a", 0.0487, 0.6366, 0.4573], ["C", "1a", 0.0513, 0.5856, 0.6644], ["C", "1a", 0.0979, 0.1161, 0.532], ["C", "1a", 0.1804, 0.3764, 0.0123], ["C", "1a", 0.2338, 0.1312, 0.0689], ["C", "1a", 0.2499, 0.4937, 0.9563], ["C", "1a", 0.3034, 0.2499, 0.0004], ["C", "1a", 0.4428, 0.4851, 0.8862], ["C", "1a", 0.4904, 0.2385, 0.9258], ["C", "1a", 0.5605, 0.356, 0.8693], ["C", "1a", 0.6045, 0.37, 0.3628], ["C", "1a", 0.613, 0.9558, 0.4628], ["C", "1a", 0.6228, 0.5496, 0.5969], ["C", "1a", 0.6389, 0.8852, 0.2323], ["C", "1a", 0.6671, 0.5032, 0.3034], ["C", "1a", 0.712, 0.0211, 0.5903], ["C", "1a", 0.7281, 0.4227, 0.4993], ["C", "1a", 0.755, 0.9669, 0.3684], ["C", "1a", 0.8137, 0.7813, 0.7895], ["C", "1a", 0.9141, 0.9076, 0.0862], ["C", "1a", 0.9415, 0.5652, 0.3176], ["C", "1a", 0.9557, 0.1026, 0.6254], ["H", "1a", 0.0226, 0.4613, 0.2697], ["H", "1a", 0.0346, 0.1565, 0.7248], ["H", "1a", 0.0312, 0.385, 0.0677], ["H", "1a", 0.0749, 0.494, 0.7082], ["H", "1a", 0.1133, 0.058, 0.3325], ["H", "1a", 0.1061, 0.4144, 0.4847], ["H", "1a", 0.1611, 0.8035, 0.8952], ["H", "1a", 0.1513, 0.9525, 0.8253], ["H", "1a", 0.1559, 0.5934, 0.9704], ["H", "1a", 0.2116, 0.6871, 0.6975], ["H", "1a", 0.2028, 0.2005, 0.1645], ["H", "1a", 0.2449, 0.6843, 0.4693], ["H", "1a", 0.2878, 0.1795, 0.5588], ["H", "1a", 0.3807, 0.0695, 0.0786], ["H", "1a", 0.4076, 0.3335, 0.3598], ["H", "1a", 0.4217, 0.8963, 0.4357], ["H", "1a", 0.4463, 0.8865, 0.2229], ["H", "1a", 0.4996, 0.5797, 0.8457], ["H", "1a", 0.4745, 0.4911, 0.6354], ["H", "1a", 0.5811, 0.137, 0.9122], ["H", "1a", 0.5548, 0.6345, 0.5581], ["H", "1a", 0.5865, 0.608, 0.3495], ["H", "1a", 0.588, 0.4543, 0.2034], ["H", "1a", 0.5991, 0.0088, 0.662], ["H", "1a", 0.6562, 0.7569, 0.1952], ["H", "1a", 0.6615, 0.2594, 0.3056], ["H", "1a", 0.7094, 0.3476, 0.8136], ["H", "1a", 0.7134, 0.313, 0.5267], ["H", "1a", 0.8599, 0.0624, 0.9822], ["H", "1a", 0.9867, 0.6561, 0.2711], ["H", "1a", 0.9713, 0.7422, 0.5057], ["O", "1a", 0.6193, 0.8255, 0.8028], ["O", "1a", 0.7409, 0.9683, 0.15], ["O", "1a", 0.9965, 0.7966, 0.101], ["N", "1a", 0.8289, 0.643, 0.6962]], "relaxed_in": "r²SCAN+rVV10", "starting_structure": "a measured one from the Crystallography Open Database"}, "values": {"mean_charges_e": {"C": 0.15, "H": 0.04, "O": -1.21, "N": -1.27}, "charges_of_unlike_sites_e": {"C1": 0.06, "C2": -0.04, "C3": 0.04, "C4": -0.01, "C5": 0.01, "C6": 0.31, "C7": -0.04, "C8": -0.06, "C9": 0.02, "C10": -0.05, "C11": -0.03, "C12": -0.06, "C13": -0.06, "C14": -0.05, "C15": 0.02, "C16": -0.06, "C17": 0.33, "C18": 0.43, "C19": 0.01, "C20": -0.05, "C21": 0.03, "C22": -0.03, "C23": 1.51, "C24": 1.61, "C25": 0.02, "C26": -0.05, "H1": -0.02, "H2": 0.06, "H3": 0.05, "H4": 0.02, "H5": 0.04, "H6": 0.0, "H7": 0.06, "H8": 0.05, "H9": 0.09, "H10": 0.08, "H11": 0.01, "H12": -0.01, "H13": 0.05, "H14": 0.04, "H15": -0.02, "H16": 0.05, "H17": 0.07, "H18": 0.07, "H19": 0.03, "H20": 0.06, "H21": 0.03, "H22": -0.02, "H23": 0.01, "H24": 0.08, "H25": 0.09, "H26": 0.01, "H27": 0.04, "H28": 0.01, "H29": 0.05, "H30": 0.02, "H31": 0.0, "O1": -1.25, "O2": -1.15, "O3": -1.24}, "mean_basin_volumes_Å3": {"C": 9.3, "H": 6.6, "O": 17.0, "N": 11.2}}, "ground_state": {"method": "r²SCAN+rVV10", "program": "our DFT code", "energy_above_hull_meV_per_atom": 128, "magnetic_order": "none"}, "notes_on_the_results": {"notes": ["The remaining notes are on the crystal's structure and ground state.", "Its volume ends 7% smaller than in the measured structure from which it began. The calculation leaves out thermal and zero-point expansion."]}, "run_times": {"this_property": ["Our DFT code, r²SCAN+rVV10 single point with Bader charges (61 atoms, 96 k-points): 55 s on 16 vCPUs (AMD EPYC)."]}}